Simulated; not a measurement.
{"formula": "Tl3Bi2NpS6", "space_group": "C2/m", "property": "magnetic ground state among collinear orders", "method": {"name": "r²SCAN+rVV10", "program": "dft", "known_error": "On compounds of Ce, Yb and the actinides in our tests, it told rightly whether a magnet has a net moment or is an antiferromagnet in 29 of 41, and gave moments to 30 of 43 that have no magnetic order."}, "notes": ["The moments are spins alone, and a site's is that within a sphere whose radius is about 0.4 of its atom's shortest bond.", "The values with spin–orbit coupling rest on a further run, with no atom moved and the spins started along c. All the others leave it out. A small change in an actinide's spin doesn't show that the coupling matters little.", "A partly filled 5f shell has several states in r²SCAN, and a calculation can end in one that is up to 0.1 eV per atom above the lowest, with another gap and another ranking of the magnetic orders.", "The moments on neptunium are the spins alone, without the orbital moment, which opposes the spin and is usually as large or larger. The real moments on neptunium, and their order, may be quite different, or they may vanish.", "r²SCAN puts the filled 5f levels of neptunium too high and the empty ones too low, so the real gap may be much wider than r²SCAN's.", "The ground state's two gaps alone don't show whether spin–orbit coupling has inverted the bands.", "With spin–orbit coupling a gap in r²SCAN+rVV10 is usually too narrow, unless the bands are inverted, so it needn't be nearer the real one than the gap without."], "caution": "Some of these results are doubtful; see the notes after them.", "structure": {"cell": {"a": 7.147, "b": 12.285, "c": 7.735, "beta": 107.63}, "sites": [["Tl", "2a", 0, 0, 0], ["Tl", "4g", 0, 0.3332, 0], ["Bi", "4h", 0, 0.1666, 0.5], ["Np", "2d", 0, 0.5, 0.5], ["S", "4i", 0.2357, 0, 0.7074], ["S", "8j", 0.2368, 0.3345, 0.71]], "relaxed_in": "r²SCAN+rVV10", "starting_structure": "a calculated one from the Alexandria database"}, "values": {"magnetic_order": "antiferromagnetic", "kind_of_order_is_decided_in_this_method": false, "net_moment_μB_per_formula_unit": 0.0, "site_moments_μB": {"Np": [3.65, -3.65]}, "with_spin_orbit": {"sizes_of_spin_moments_μB": {"Np": 3.45}}, "without_it_on_the_same_k_points": {"sizes_of_spin_moments_μB": {"Np": 3.65}}}, "ground_state": {"method": "r²SCAN+rVV10", "program": "dft", "energy_above_hull_meV_per_atom": 10}, "notes_on_the_results": {"notes": ["By their coarse meshes of k-points, the list's energies can be several meV off.", "The magnetic order is undecided, since the lowest states are too close to rank with confidence. One of them has a net moment of 4.0 μB per formula unit, and the values are for another. Spins are opposed in half of the Np–Np pairs at 7.11 Å and in all at 7.15 Å. The spins form alternating (110) layers, 6.0 Å apart. With its spins parallel, the net moment is 4.00 μB per formula unit, which counts the spin outside the spheres too.", "This is the lowest state found from seven collinear starts. The list's distances and energies, per Np, are from rougher runs with fewer k-points, on the structure relaxed from parallel spins. With the two compared states relaxed and with the full k-points, this state lies 1.0 meV per Np below parallel spins. In the rougher runs, an opposed order at +0.6 meV per Np has a gap in r²SCAN+rVV10 that is 0.06 eV wider than parallel spins'. The list leaves out further states, from +7.3 up."]}}